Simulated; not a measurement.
{"formula": "YbCuGe", "space_group": "P6_3/mmc", "property": "Bader charges", "method": {"name": "r²SCAN, with Bader's analysis of the density", "program": "our DFT code", "known_error": "In our tests on over 100 crystals, our DFT code's and VASP's mean charges of an element differed by 0.01 e in the median, and by about 0.3 e at most, in perchlorates, where our DFT code's match a calculation with all the electrons."}, "notes": ["A Bader charge is not an oxidation state: in a salt it's usually smaller, and in an alloy it also counts how the atoms share the space.", "Our own script averages the atoms' charges, and gives any maximum of the density on a bond between two like atoms of a non-metal or metalloid to those atoms.", "Electrons between the atoms, as in an electride, count as an atom's unless the density has a maximum there.", "The values leave out spin–orbit coupling.", "The remaining notes are on the crystal's structure and ground state.", "A real form can lie above another if it is made at high pressure or temperature. DFT can also misrank two forms, as r²SCAN puts rutile above anatase, and hcp Co above bcc.", "r²SCAN binds trivalent Yb too weakly, by about 0.6 eV for each Yb atom beyond its usual error, and divalent YbCl₂ by 0.4, in our tests against measurement. It also puts Yb's filled 4f levels too high, which narrows the gap of a compound of divalent Yb or closes it."], "caution": "The crystal's structure or ground state is in some doubt; see the notes after the results.", "structure": {"cell": {"a": 4.167, "c": 7.626}, "sites": [["Yb", "2a", 0, 0, 0], ["Cu", "2c", "1/3", "2/3", 0.25], ["Ge", "2d", "1/3", "2/3", 0.75]], "relaxed_in": "r²SCAN", "starting_structure": "a measured one from the Crystallography Open Database"}, "values": {"mean_charges_e": {"Yb": 1.51, "Cu": -0.45, "Ge": -1.06}, "mean_basin_volumes_Å3": {"Yb": 15.9, "Cu": 17.1, "Ge": 24.3}}, "ground_state": {"method": "r²SCAN", "program": "our DFT code", "energy_above_hull_meV_per_atom": 16, "magnetic_order": "antiferromagnetic", "kind_of_order_is_decided_in_this_method": false}, "notes_on_the_results": {"notes": ["The remaining notes are on the crystal's structure and ground state.", "Its volume ends 6% larger than in the measured structure from which it began, which is beyond the usual error.", "The crystal's relaxation began in space group P6_3mc with 6 atoms in the primitive cell, and ended within 0.03 Å of the higher symmetry of space group P6_3/mmc.", "The crystal lies 16 meV per atom above another structure of this formula, one from Alexandria in space group Pnma.", "The magnetic order is undecided, since the lowest states are too close to rank with confidence. DFT often gives a metal weak moments that the real one lacks, so this one's may not be real.", "Spin–orbit coupling takes the ground state's density of states at the Fermi level from 1.58 to 2.43 per eV per atom. So large a change may come from a sharp peak, and is then unreliable.", "Spin–orbit coupling takes the ground state's largest spin moment from 0.37 to 0.23 μB."]}, "run_times": {"this_property": ["Our DFT code, r²SCAN single point with Bader charges (12 atoms, 504 k-points, spin-polarised): 50 s on 16 vCPUs (AMD EPYC)."]}}